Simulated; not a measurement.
{"formula": "La6GeSb5", "space_group": "C2/m", "property": "relaxed structure and formation energy", "method": {"name": "r²SCAN+rVV10", "program": "dft"}, "notes": ["A learned potential took the relaxation's first steps, and DFT finished it. No distortion of lower symmetry was looked for, except any that an order of spins or orbitals brings, so the crystal may be unstable against one.", "The values with spin–orbit coupling rest on a further run, with no atom moved. All the others leave it out.", "The hull is built from a list of measured and predicted phases of these elements, in the same method. Most of those were relaxed by a learned potential and then loosely by DFT, which in a few left the potential's cell as it was.", "The states at the Fermi level are averaged over about 0.1 eV.", "A label such as La1 counts that element's sites, in the structure's order.", "The formation energy is relative to double hcp La, diamond Ge and rhombohedral Sb.", "Our list of phases has no other structure of this formula, so none was compared."], "values": {"formation_energy_eV_per_atom": -1.372, "energy_above_hull_meV_per_atom": 55, "cohesive_energy_eV_per_atom": 4.99, "band_gap_eV": 0.0, "states_at_fermi_level_per_eV_per_atom": 0.53, "unenhanced_sommerfeld_coefficient_mJ_per_K2_per_mol_of_atoms": 1.24, "density_g_per_cm3": 6.16, "volume_Å3_per_atom": 34.03, "magnetic_order": "none", "formation_energy_with_spin_orbit_eV_per_atom": -1.381, "band_gap_with_spin_orbit_eV": 0.0, "states_at_fermi_level_with_spin_orbit_per_eV_per_atom": 0.43, "dimensions_of_bonding": 3, "is_polar": false, "nearest_neighbours_Å": {"La–Ge": 3.16, "La–Sb": 3.24}, "neighbours": {"La1": "1 Ge at 3.18 Å and 5 Sb (2 at 3.24, 2 at 3.27 and 1 at 3.31 Å)", "La2": "1 Ge at 3.16 Å and 5 Sb (1 at 3.24, 3 at 3.25 and 1 at 3.28 Å)", "Ge": "6 La (4 at 3.16 and 2 at 3.18 Å) [octahedron]", "Sb1": "6 La (4 at 3.24 and 2 at 3.31 Å) [octahedron]", "Sb2": "6 La (2 at 3.24 and 4 at 3.25 Å) [octahedron]", "Sb3": "6 La (2 at 3.25, 2 at 3.27 and 2 at 3.28 Å) [octahedron]"}, "lowest_mixture_of_other_formulas": [{"formula": "LaSb", "space_group": "Fm-3m", "share_of_atoms": 0.833, "formation_energy_eV_per_atom": -1.52, "structure_is_from": "the Materials Project"}, {"formula": "LaGe", "space_group": "Cmcm", "share_of_atoms": 0.167, "formation_energy_eV_per_atom": -0.961, "structure_is_from": "the Materials Project"}], "energy_above_that_mixture_meV_per_atom": 55}, "structure": {"cell": {"a": 7.947, "b": 13.743, "c": 7.937, "beta": 109.6}, "sites": [["La", "4i", 0.2434, 0, 0.7534], ["La", "8j", 0.2443, 0.1629, 0.2443], ["Ge", "2a", 0, 0, 0], ["Sb", "2d", 0, 0.5, 0.5], ["Sb", "4g", 0, 0.334, 0], ["Sb", "4h", 0, 0.1704, 0.5]], "relaxed_in": "r²SCAN+rVV10", "before_relaxation": {"source": "a calculated one from the Alexandria database", "space_group": "C2/m", "cell": {"a": 7.965, "b": 13.789, "c": 7.946, "beta": 109.53}, "sites": [["La", "4i", 0.2436, 0, 0.753], ["La", "8j", 0.2443, 0.1631, 0.2442], ["Ge", "2a", 0, 0, 0], ["Sb", "2d", 0, 0.5, 0.5], ["Sb", "4g", 0, 0.3341, 0], ["Sb", "4h", 0, 0.1704, 0.5]]}}, "notes_on_the_results": {"notes": ["No lower state came from starting with parallel or opposed spins."], "on_the_method": {"known_error": "On compounds with a large volume per atom in our tests, it missed measured formation enthalpies by 0.06 eV per atom and volumes by 1.7% on average. Its competing phases and elements may have used any of our builds. Put on one zero, their energies agreed within 0.13 meV per atom in nine of ten, but about one magnetic run in fifty ended in another state."}}, "run_times": {"relaxation_and_ground_state": ["The learned potential PET-MAD, first guess at the structure, which DFT may not use (12 atoms): 14 s on 4 vCPUs (AMD EPYC).", "r²SCAN+rVV10 single point (12 atoms, 3×3×3 k-mesh, spin-polarised): 28 s on 4 vCPUs (AMD EPYC).", "r²SCAN+rVV10 single point, 12 runs: from 9 s (12 atoms, 96 k-points, light settings) to 22 s (24 atoms, 48 k-points, spin-polarised, light settings) on 16 vCPUs (AMD EPYC), summing to 3.1 min.", "r²SCAN+rVV10 relaxation (12 atoms, 96 k-points, 5 steps): 19 s on 16 vCPUs (AMD EPYC).", "r²SCAN+rVV10 single point with band energies (12 atoms, 5×5×5 k-mesh, bands at 193 k-points): 30 s on 16 vCPUs (AMD EPYC).", "r²SCAN+rVV10 single point with density of states (12 atoms, 60 k-points, 480-point k-mesh for the density of states): 23 s on 16 vCPUs (AMD EPYC).", "r²SCAN+rVV10+SOC single point with density of states (12 atoms, 60 k-points, 480-point k-mesh for the density of states): 1.8 min on 16 vCPUs (AMD EPYC).", "Together these used 1.7 vCPU-hours."]}}